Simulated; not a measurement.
{"formula": "La3Ag4Au2", "space_group": "C2/m", "property": "orbital make-up of the electronic states", "method": {"name": "r²SCAN, with Löwdin's projections of the states", "program": "our DFT code", "known_error": "In our tests on 61 crystals, our DFT code and VASP agreed within 0.05 eV on a centre and 1 point on a share nine times in ten, but another choice of orbitals often changes a share by 10 to 60% of itself, and typically moves a centre by 0.1 eV, or by 0.3 for an early metal's d and 0.7 for a metal's p."}, "notes": ["Our DFT code projects the states on free atoms' orbitals, made orthogonal by Löwdin's method, and our own script averages over energy, so counts and shares are approximate.", "A shell's centre is the mean energy of the middle 80% of its filled states, over all its element's atoms, and its marks are the means around their 10% and 90% points. Its count includes its share of the bonds, so a formally empty shell has one too.", "Energies are from the Fermi level, and states are counted down to −12 eV, or −17 for La 5d. A shell may have gaps between its marks, so its centre is a mean and needn't be a level. Weight in a distant band can pull a mark far out, and the centre too.", "Densities of states are of both spins, and are converged to about 5%, except beside narrow peaks and in dips. Those at the Fermi level are averaged over about 0.1 eV, so beside a steep edge they take in its tail.", "The rest of the states lies in shells that aren't named, such as most elements' outer s, or in no orbital, as between the atoms. Most metals' empty p shells aren't projected on, so their neighbours' counts and shares take in part of that weight.", "The d shell of La is wide enough to take in part of the neighbours' states, so its weight in the filled states and at the Fermi level can be too high.", "The f shell of La is empty in the free atom, so its count is mixed in from other states, and its weight in the filled states and at the Fermi level depends much on the projection.", "These states are calculated without spin–orbit coupling, which would split Au 5d."], "caution": "The crystal's structure or ground state is in some doubt; see the notes after the results.", "values": {"filled_shells": {"La 5d": {"electrons_per_atom": 2.2, "centre_eV": -2.27, "lower_mark_eV": -5.7, "upper_mark_eV": -0.2}, "La 4f": {"electrons_per_atom": 0.2, "centre_eV": -2.01, "lower_mark_eV": -5.5, "upper_mark_eV": -0.1}, "Ag 4d": {"electrons_per_atom": 9.8, "centre_eV": -5.05, "lower_mark_eV": -5.9, "upper_mark_eV": -3.9}, "Au 5d": {"electrons_per_atom": 9.6, "centre_eV": -4.74, "lower_mark_eV": -5.8, "upper_mark_eV": -3.8}}, "states_at_the_fermi_level_per_eV_per_atom": 0.79, "mean_states_per_eV_per_atom_in_ranges_from_the_fermi_level": {"−1.5 to 0 eV": 0.42, "−0.3 to 0 eV": 0.77, "0 to 0.3 eV": 0.76, "0 to 1.5 eV": 0.91}, "shares_at_the_fermi_level_percent": {"La 5d": 58, "La 4f": 7, "Ag 4d": 2, "Au 5d": 2, "the rest": 30}, "states_at_the_fermi_level_per_eV_per_atom_of_its_element": {"La 5d": 1.38, "La 4f": 0.17, "Ag 4d": 0.04, "Au 5d": 0.065}}, "structure": {"cell": {"a": 11.194, "b": 4.742, "c": 9.103, "beta": 114.15}, "sites": [["La", "2a", 0, 0, 0], ["La", "4i", 0.3273, 0, 0.3424], ["Ag", "4i", 0.0425, 0, 0.3797], ["Ag", "4i", 0.2761, 0, 0.9439], ["Au", "4i", 0.3944, 0, 0.7281]], "relaxed_in": "r²SCAN", "starting_structure": "a calculated one from the Alexandria database"}, "ground_state": {"method": "r²SCAN", "program": "our DFT code", "energy_above_hull_meV_per_atom": 34, "magnetic_order": "none"}, "notes_on_the_results": {"notes": ["Within 1.5 eV of the Fermi level the density of states, per eV and atom and averaged over about 0.1 eV, is highest (1.28) at +1.10 eV. Within 1.5 eV of the Fermi level it is lowest (0.28) at −0.70 eV.", "The remaining notes are on the crystal's structure and ground state.", "The crystal lies 34 meV per atom above another structure of this formula, one from our own calculations in space group P-62m."]}, "run_times": {"this_property": ["Our DFT code, r²SCAN single point with density of states (9 atoms, 9×9×9 k-mesh, 16×16×16 k-mesh for the density of states): 1.8 min on 16 vCPUs (AMD EPYC)."]}}